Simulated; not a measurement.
{"formula": "YScNi2Si4", "space_group": "Amm2", "property": "relaxed structure and formation energy", "method": {"name": "r²SCAN", "program": "dft", "known_error": "On alloys and other crystals with few anions or none in our tests, it missed measured formation enthalpies by 0.05 eV per atom and volumes by 1.5% on average. Its competing phases and elements may have used any of our builds. Put on one zero, their energies agreed within 0.13 meV per atom in nine of ten, but about one magnetic run in fifty ended in another state."}, "notes": ["A learned potential took the relaxation's first steps, and DFT finished it. No distortion of lower symmetry was looked for, except any that an order of spins or orbitals brings, so the crystal may be unstable against one.", "The hull is built from a list of measured and predicted phases of these elements, in the same method. Most of those were relaxed by a learned potential and then loosely by DFT, which in a few left the potential's cell as it was.", "In our tests the cohesive energies of 22 transition metals missed by 0.4 eV per atom on average, and a compound carries its elements' errors in proportion.", "The states at the Fermi level are averaged over about 0.1 eV.", "A label such as Ni1 counts that element's sites, in the structure's order.", "Our list of phases has no other structure of this formula, so none was compared."], "structure": {"cell": {"a": 3.888, "b": 3.882, "c": 16.385}, "sites": [["Y", "2a", 0, 0, 0], ["Sc", "2b", 0.5, 0, 0.2099], ["Ni", "2a", 0, 0, 0.7803], ["Ni", "2b", 0.5, 0, 0.429], ["Si", "2a", 0, 0, 0.3534], ["Si", "2a", 0, 0, 0.6471], ["Si", "2b", 0.5, 0, 0.5671], ["Si", "2b", 0.5, 0, 0.8525]], "relaxed_in": "r²SCAN", "before_relaxation": {"source": "a calculated one from the Open Quantum Materials Database", "space_group": "Amm2", "cell": {"a": 3.908, "b": 3.895, "c": 16.423}, "sites": [["Y", "2a", 0, 0, 0], ["Sc", "2b", 0.5, 0, 0.2086], ["Ni", "2a", 0, 0, 0.7793], ["Ni", "2b", 0.5, 0, 0.4281], ["Si", "2a", 0, 0, 0.3527], ["Si", "2a", 0, 0, 0.6457], ["Si", "2b", 0.5, 0, 0.5664], ["Si", "2b", 0.5, 0, 0.8517]]}}, "values": {"formation_energy_eV_per_atom": -0.81, "energy_above_hull_meV_per_atom": 12, "cohesive_energy_eV_per_atom": 5.33, "band_gap_eV": 0.0, "states_at_fermi_level_per_eV_per_atom": 0.35, "unenhanced_sommerfeld_coefficient_mJ_per_K2_per_mol_of_atoms": 0.82, "density_g_per_cm3": 4.88, "volume_Å3_per_atom": 15.46, "magnetic_order": "none", "dimensions_of_bonding": 3, "is_polar": true, "nearest_neighbours_Å": {"Ni–Si": 2.18, "Sc–Si": 2.93, "Y–Si": 2.96}, "neighbours": {"Y": "10 Si (4 at 2.96, 2 at 3.09 and 4 at 3.10 Å) and 4 Ni at 2.98 Å", "Sc": "10 Si (4 at 2.93, 4 at 3.04 and 2 at 3.05 Å) and 4 Ni at 2.98 Å", "Ni1": "5 Si (1 at 2.18 and 4 at 2.28 Å) and 4 Sc at 2.98 Å", "Ni2": "5 Si (1 at 2.26 and 4 at 2.31 Å) and 4 Y at 2.98 Å", "Si1 and Si4": "4 Ni at 2.28 to 2.31 Å, 4 Si at 2.75 Å, 2 Sc at 3.04 to 3.05 Å and 2 Y at 3.09 to 3.10 Å [distorted cuboctahedron]", "Si2": "1 Ni at 2.18 Å, 2 Si at 2.34 Å, 4 Sc at 2.93 Å and 2 Y at 3.10 Å", "Si3": "1 Ni at 2.26 Å, 2 Si at 2.34 Å, 4 Y at 2.96 Å and 2 Sc at 3.04 Å"}, "shortest_distances_of_other_pairs_Å": {"Ni–Ni": 3.67, "Y–Y": 3.88, "Sc–Sc": 3.88, "Y–Sc": 3.95}, "lowest_mixture_of_other_formulas": [{"formula": "ScNiSi2", "space_group": "Cmcm", "share_of_atoms": 0.5, "formation_energy_eV_per_atom": -0.771, "structure_is_by_analogy": true}, {"formula": "YNiSi2", "space_group": "Cmcm", "share_of_atoms": 0.5, "formation_energy_eV_per_atom": -0.872, "structure_is_from": "the Materials Project"}], "energy_above_that_mixture_meV_per_atom": 12}, "notes_on_the_results": {"notes": ["The formation energy is relative to hcp Y (ferromagnetic in r²SCAN, unlike the real metal; the moments lower that metal by about 40 meV per Y atom), hcp Sc (ferromagnetic in r²SCAN, unlike the real metal; the moments lower that metal by about 40 meV per Sc atom), ferromagnetic fcc Ni and diamond Si.", "No lower state came from starting with parallel or opposed spins."]}, "run_times": {"relaxation_and_ground_state": ["The learned potential PET-OMat, first guess at the structure, which DFT may not use (8 atoms): 6 s on 4 vCPUs (AMD EPYC).", "r²SCAN single point, 9 runs (8 atoms): from 11 s (270 k-points, light settings) to 24 s (720 k-points) on 4 vCPUs (AMD EPYC), summing to 2.4 min.", "r²SCAN single point, 4 runs (16 atoms, spin-polarised, light settings): from 12 s (160 k-points) to 25 s (192 k-points) on 16 vCPUs (AMD EPYC), summing to 66 s.", "r²SCAN relaxation, 2 runs (8 atoms): 10 s (320 k-points, 5 steps) and 15 s (720 k-points, 4 steps) on 16 vCPUs (AMD EPYC).", "r²SCAN single point with band energies (8 atoms, 360 k-points, bands at 334 k-points): 11 s on 16 vCPUs (AMD EPYC).", "Together these used 37 vCPU-minutes."]}}